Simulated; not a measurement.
{"formula": "Ba2Al7Sn", "space_group": "P-4m2", "property": "optical response and colour of a metal", "method": {"name": "r²SCAN", "program": "dft", "known_error": "In our tests on 21 metals, its reflectance near 633 nm missed the measured one by 4 percentage points in the median, but by 19 to 28 in copper, TiN and AuAl₂, and in an earlier test by 38 in VN."}, "notes": ["The spectrum is that of independent particles, without local fields or spin–orbit coupling. The free electrons' damping isn't calculated, but taken as 0.1 eV. The transitions between bands are smeared by 0.1 eV, and their lifetimes, which would smooth peaks and dips, are left out.", "A reflectance is a flat surface's at normal incidence, and the colour is that of its mirror reflection in daylight. They and ε are means over polarisations. The film is free-standing and has that mean ε, and the sunlight is AM1.5G. The sphere is far smaller than the wavelength, and a value for a range is a mean over photon energy.", "The lowest plasmon is taken as the first energy at which ε₁ rises through zero with an ε₂ under 2, or under 5 if that zero is sharp. The strongest peak of energy loss can lie far higher. Over 8 eV ε₁ often grazes zero, so the plasmon can be many eV wide, and another zero could have counted. Its energy hasn't been tested against measurement."], "values": {"unscreened_plasma_energy_of_free_electrons_eV": 4.57, "least_unscreened_plasma_energy_over_polarisations_eV": 1.79, "polarisation_of_plasmon_and_onset": "across c", "lowest_plasmon_eV": 11.96, "interband_onset_eV": null, "reflectance_percent": {"450 nm": 65, "550 nm": 62, "633 nm": 60, "650 nm": 60}, "permittivity_at_633_nm": {"ε1": 0.79, "ε2": 31}, "interband_ε2": {"0.5 eV": 22, "0.75 eV": 26, "1 eV": 25, "1.25 eV": 25, "1.5 eV": 27, "2 eV": 30, "3 eV": 16, "5 eV": 4.2}, "colour_CIELAB": {"L*": 83, "a*": -1, "b*": -2, "C*": 2}, "sunlight_absorbed_by_an_opaque_piece_percent": 38, "daylight_through_a_10_nm_film_percent": 14, "width_of_hyperbolic_range_eV": 0.13, "absorption_of_a_small_sphere_in_water_um2_per_um3": {"400 to 700 nm": 11, "700 to 1350 nm": 4.1}, "mean_interband_ε2_from_800_to_2500_nm": 25}, "structure": {"cell": {"a": 4.689, "c": 11.182}, "sites": [["Ba", "2g", 0, 0.5, 0.2455], ["Al", "1a", 0, 0, 0], ["Al", "1b", 0.5, 0.5, 0], ["Al", "1c", 0.5, 0.5, 0.5], ["Al", "2g", 0, 0.5, 0.6344], ["Al", "2g", 0, 0.5, 0.8739], ["Sn", "1d", 0, 0, 0.5]], "relaxed_in": "r²SCAN", "starting_structure": "a calculated one from the Alexandria database"}, "ground_state": {"method": "r²SCAN", "program": "dft", "energy_above_hull_meV_per_atom": 29, "magnetic_order": "none"}, "notes_on_the_results": {"notes": ["The free electrons' plasma energy is 4.57 eV (5.5 across c and 1.8 along c). The plasmon is given for light polarised across c, where the crystal conducts best. That polarisation's ε₁ first rises through zero at 1.37 eV, but with an ε₂ of 26 that is too damped to count as a plasmon. The lowest zero that is sharp, or has little loss, is the plasmon at 11.96 eV.", "Up to 8 eV, the mean ε₂ of the transitions between bands has a local peak of 32 at 1.8 eV. For light polarised across c, the ε₂ of the transitions between bands is already over 1 at 0.3 eV, the lowest energy that is looked at, so no onset is given. A clear window, in which it stays under 1 just above the plasmon, is looked for only where the plasmon lies under 5 eV.", "At 633 nm, by axis, ε is −1.8 + 30i across c and 5.9 + 33i along c. Depending on the polarisation, it reflects 61% across c and 59% along c, a contrast of 2 points.", "The absorption of a small sphere of it in water has no strong, clear peak between 0.5 and 5 eV, but rises to 102 μm² per μm³ by 5 eV. The sphere's plasmon needs ε₁ near −3.5 and a small ε₂.", "From 0.49 eV to 0.62 eV the crystal is hyperbolic: ε₁ is negative for one polarisation and positive for another, and in both larger in size than ε₂. The loss matters least at 0.56 eV, where ε is −59 + 44i across c and 19 + 14i along c. Its lower end is set by the positive ε₁, and just beyond it ε is 16 + 16i along c. Its upper end is set by the negative ε₁, and just beyond it ε is −41 + 42i across c."]}, "run_times": {"this_property": ["r²SCAN single point with independent-particle optics (10 atoms, 256 k-points, 128-point k-mesh for the optics, 108 bands, k·p interpolation between the k-points): 94 s on 4 vCPUs (AMD EPYC)."]}}